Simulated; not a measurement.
{"material": "amorphous SiO₂/largely crystalline HfO₂ with an oxide layer of 75% Po and 25% In", "family": "dipole layers between amorphous silica and largely crystalline hafnia", "design": {"dopant": "Po", "codopant": "In", "share": 25}, "added_cations_1e14_per_cm2": {"In": 1.81, "Po": 5.44}, "method": "Learned potentials made this structure. NEP89 quenched the two films, and PET-MAD relaxed them, and then, with every mass set to 25 u, melted the middle of the stack at 5000 K, held it at 3200 K for 4.5 ps, cooled it to 1400 K in 9 ps and then to 100 K, and relaxed it. r²SCAN at 500 eV (PAW, Γ point, dipole correction) then relaxed it for up to 12 steps, towards 0.12 eV/Å. Atoms tagged 0 stayed where the potentials put them, and those tagged 2 moved as one body. The undoped stacks' and crystalline oxides' values were calculated beforehand in the DFT code, with the same PAW files. A threshold shift is the vacuum step of a blank, which is the same stack with a layer of HfO₂, less this stack's.", "check_against_measurements": "This method missed its check: for six elements, differences between mean shifts were 0.32 V off, where 0.25 was allowed and predicting no change gives 0.44. That supports a large change's direction, and not its size. The other quantities are unchecked. No measured shift was compared for In. No measured shift was compared for Po.", "limits": "There is no silicon channel, gate metal or fixed charge, and the layer was put at the interface by hand. The potentials have no explicit long-range electrostatics. PET-MAD's energies favour large dipoles more than r²SCAN's do, so it probably exaggerates differences between layers. The slab's free faces can set its gap. The melt's height is fixed by an assumed volume for each oxide, which the added thickness mostly repeats.", "note": "This is one small glass. Its step scatters from glass to glass by 0.6 to 1.2 V, depending on the layer, so only the mean of many is a prediction. A state's shares are as the DFT code divides it among the atoms, and another division would give other shares.", "zero_of_the_shifts": "The blank only adds HfO₂ to HfO₂, which should shift nothing, yet its vacuum step lies 0.26 ± 0.05 V from that of the stack with no layer, for an unknown cause. So the zero of these shifts is unsure by about that much, and those from the blank were mostly more negative than the measured ones.", "threshold_shift_of_all_cells_V": {"mean": -0.716, "standard_error": 0.068, "cells": 125, "mean_from_the_stack_with_no_layer": -0.455}, "r2SCAN": {"vacuum_step_hafnia_less_silica_eV": -1.205, "slab_gap_eV": 3.227, "highest_filled_state_shares": {"Si": 0.03, "O": 0.94, "Hf": 0.02, "In": 0.0, "Po": 0.01}, "lowest_empty_state_shares": {"Si": 0.0, "O": 0.46, "Hf": 0.04, "In": 0.03, "Po": 0.46}, "threshold_shift_V": -0.712, "largest_force_left_eV_per_angstrom": 1.147, "dopants": {"In": {"effective_coordination_number": 5.42, "oxygen_bond_angstrom": 2.149, "share_of_its_oxygens_on_Si": 0.09, "share_of_its_oxygens_on_Hf": 0.91}, "Po": {"effective_coordination_number": 3.76, "oxygen_bond_angstrom": 2.081, "share_of_its_oxygens_on_Si": 0.06, "share_of_its_oxygens_on_Hf": 0.72}}, "Si_O_Si_bridges": 46, "oxygens_on_one_Si": 5, "O_O_bonds": 0}, "structure_from_the_learned_potentials": {"cell_angstrom": [10.5, 10.5, 29.0], "elements": "Si Si O O Si O Si O O O O O Si O O O Si O O O O Si O O Si O O O O O Si O O O O O O Si O O Si O O O Si O O O O O O Si O Si O O O Si O Si Si O Si Si Si Si Si O Si O Si O O O O Hf O Hf O O Hf O O Hf Hf Hf O Hf Hf O Hf O O O O O O O O Hf Hf O O O Hf Hf O Hf O O O O O Hf O O Hf Hf O O O Hf O O O O O Hf O O O Hf Hf O O O O Hf Hf Hf O O O O In O Po O O O Po Po Po O O Po O In O Po O O O O O O O", "tags": "11101100101010010100111100111001100011101110011100100000011110100000011022212222111112112111122221212221221222112112221111211121112221221121212111111111111111111111111", "positions_angstrom": [[0.407, 8.608, 10.548], [9.588, 4.205, 11.178], [9.716, 7.729, 9.75], [8.092, 8.083, 7.562], [0.158, 2.695, 8.932], [10.253, 9.851, 11.327], [3.524, 4.917, 7.587], [3.116, 3.634, 6.643], [1.676, 9.078, 9.595], [4.098, 6.416, 5.096], [3.959, 3.071, 11.076], [0.769, 2.7, 5.666], [1.695, 7.653, 13.18], [2.774, 8.664, 6.066], [2.64, 6.227, 7.228], [7.564, 1.435, 9.572], [5.498, 5.743, 5.728], [0.014, 4.078, 9.836], [1.29, 6.825, 5.14], [4.812, 10.078, 5.66], [1.125, 7.667, 11.662], [4.293, 4.515, 10.413], [10.018, 5.377, 12.226], [3.388, 0.484, 10.508], [6.309, 0.128, 5.854], [5.06, 5.32, 7.234], [5.698, 7.728, 12.227], [4.146, 5.664, 11.524], [3.304, 4.687, 9.158], [6.863, 2.955, 7.297], [2.055, 2.389, 6.623], [5.102, 1.909, 9.01], [1.35, 8.968, 14.104], [10.346, 6.828, 7.481], [1.585, 2.335, 8.181], [8.13, 5.674, 8.575], [0.176, 0.985, 13.04], [7.124, 0.57, 10.905], [5.75, 1.246, 11.49], [6.619, 6.899, 5.672], [9.92, 1.151, 11.57], [10.388, 1.468, 9.964], [6.572, 6.99, 10.009], [3.594, 10.123, 8.095], [2.75, 7.057, 5.835], [8.021, 4.75, 10.916], [5.797, 4.516, 9.784], [4.319, 8.538, 10.067], [6.418, 1.572, 5.094], [9.166, 7.465, 5.24], [8.33, 0.684, 11.918], [3.431, 10.082, 6.488], [10.021, 4.987, 5.729], [7.791, 7.989, 5.954], [2.642, 0.963, 6.124], [6.151, 4.342, 5.12], [6.517, 0.387, 7.439], [4.55, 6.672, 12.749], [1.354, 6.298, 13.977], [3.195, 9.64, 9.582], [4.502, 1.654, 10.504], [9.66, 3.036, 7.65], [7.086, 5.47, 9.791], [9.029, 7.041, 8.401], [10.364, 6.546, 5.87], [6.956, 3.012, 5.664], [6.589, 1.735, 8.324], [8.534, 3.008, 5.267], [9.867, 3.431, 6.075], [9.546, 2.802, 11.894], [5.796, 8.246, 10.682], [7.341, 9.453, 5.401], [6.062, 7.431, 23.899], [8.454, 9.18, 21.892], [3.254, 0.43, 23.847], [8.236, 5.448, 19.834], [5.733, 2.18, 22.088], [9.871, 0.427, 22.377], [6.061, 0.431, 23.9], [3.205, 9.181, 21.89], [1.453, 6.113, 15.92], [0.388, 4.331, 16.21], [1.686, 9.018, 17.583], [3.23, 2.138, 19.733], [5.83, 3.575, 18.478], [7.206, 9.18, 23.477], [4.466, 7.471, 20.152], [8.423, 2.255, 19.733], [4.62, 7.43, 22.373], [4.453, 3.99, 20.207], [3.02, 9.346, 19.774], [6.746, 6.928, 16.757], [5.169, 5.772, 13.94], [5.733, 5.68, 22.087], [3.204, 2.181, 21.89], [0.812, 0.427, 23.903], [3.204, 5.684, 21.89], [4.323, 0.391, 20.32], [8.502, 3.931, 23.851], [8.488, 5.952, 16.603], [1.958, 5.677, 23.478], [6.062, 3.931, 23.901], [0.482, 9.179, 22.09], [3.331, 7.656, 13.085], [7.207, 5.68, 23.478], [1.957, 2.178, 23.478], [6.979, 1.939, 18.449], [7.206, 2.179, 23.478], [0.812, 3.928, 23.906], [3.253, 3.93, 23.846], [4.72, 5.715, 18.166], [7.176, 7.18, 19.734], [8.454, 2.181, 21.893], [5.751, 7.709, 18.44], [9.643, 9.082, 18.269], [3.254, 7.431, 23.849], [9.87, 7.428, 22.378], [4.621, 3.931, 22.373], [9.166, 0.409, 20.227], [1.927, 0.548, 19.442], [5.482, 9.036, 15.869], [3.188, 5.716, 19.632], [0.482, 5.678, 22.091], [9.684, 5.783, 18.407], [6.862, 9.381, 18.501], [9.67, 7.467, 20.274], [0.481, 2.178, 22.093], [8.352, 9.058, 19.781], [4.152, 9.047, 18.086], [5.705, 3.858, 16.13], [0.814, 7.428, 23.902], [1.959, 9.177, 23.477], [9.87, 3.928, 22.378], [3.643, 2.468, 14.113], [8.503, 7.43, 23.852], [8.503, 0.429, 23.85], [1.826, 5.969, 18.025], [0.412, 7.486, 18.567], [4.621, 0.432, 22.375], [9.988, 9.855, 13.938], [5.732, 9.181, 22.087], [9.662, 3.921, 20.247], [8.454, 5.682, 21.893], [2.047, 3.861, 19.576], [4.85, 5.794, 15.996], [9.982, 0.166, 15.766], [0.337, 0.448, 17.606], [1.86, 1.707, 16.595], [1.925, 7.584, 19.928], [2.909, 4.58, 15.708], [7.051, 10.332, 16.083], [5.556, 2.964, 14.315], [8.404, 6.416, 12.98], [9.567, 7.883, 13.512], [8.352, 5.365, 14.72], [3.37, 9.299, 16.177], [3.285, 7.288, 15.978], [0.448, 4.035, 18.349], [6.748, 9.536, 10.535], [1.776, 3.006, 15.041], [4.274, 2.378, 18.144], [7.058, 3.855, 20.174], [9.814, 2.29, 18.186], [10.259, 7.081, 16.45], [7.57, 4.708, 17.895], [7.92, 9.718, 14.421], [5.807, 1.13, 15.07]]}, "structure_after_r2SCAN": {"cell_angstrom": [10.5, 10.5, 29.0], "elements": "Si Si O O Si O Si O O O O O Si O O O Si O O O O Si O O Si O O O O O Si O O O O O O Si O O Si O O O Si O O O O O O Si O Si O O O Si O Si Si O Si Si Si Si Si O Si O Si O O O O Hf O Hf O O Hf O O Hf Hf Hf O Hf Hf O Hf O O O O O O O O Hf Hf O O O Hf Hf O Hf O O O O O Hf O O Hf Hf O O O Hf O O O O O Hf O O O Hf Hf O O O O Hf Hf Hf O O O O In O Po O O O Po Po Po O O Po O In O Po O O O O O O O", "tags": "11101100101010010100111100111001100011101110011100100000011110100000011022212222111112112111122221212221221222112112221111211121112221221121212111111111111111111111111", "positions_angstrom": [[0.425, 8.588, 10.51], [9.528, 4.168, 11.169], [9.691, 7.723, 9.76], [8.092, 8.083, 7.562], [0.154, 2.686, 8.925], [10.36, 9.842, 11.33], [3.524, 4.917, 7.587], [3.116, 3.634, 6.643], [1.648, 9.079, 9.518], [4.098, 6.416, 5.096], [3.956, 3.031, 11.092], [0.769, 2.7, 5.666], [1.787, 7.578, 13.053], [2.774, 8.664, 6.066], [2.64, 6.227, 7.228], [7.564, 1.453, 9.575], [5.498, 5.743, 5.728], [-0.006, 4.053, 9.851], [1.29, 6.825, 5.14], [4.812, 10.078, 5.66], [1.195, 7.607, 11.548], [4.313, 4.468, 10.406], [9.996, 5.273, 12.278], [3.372, 0.458, 10.507], [6.309, 0.128, 5.854], [5.06, 5.32, 7.234], [5.775, 7.747, 12.145], [4.257, 5.614, 11.523], [3.32, 4.689, 9.164], [6.863, 2.955, 7.297], [2.055, 2.389, 6.623], [5.096, 1.892, 9.008], [1.455, 8.896, 13.982], [10.346, 6.828, 7.481], [1.585, 2.335, 8.181], [8.13, 5.674, 8.575], [0.186, 1.054, 12.974], [7.114, 0.536, 10.87], [5.747, 1.204, 11.483], [6.619, 6.899, 5.672], [9.892, 1.1, 11.515], [10.387, 1.434, 9.924], [6.476, 6.971, 9.888], [3.594, 10.123, 8.095], [2.75, 7.057, 5.835], [8.004, 4.841, 10.916], [5.817, 4.44, 9.771], [4.26, 8.51, 10.052], [6.418, 1.572, 5.094], [9.166, 7.465, 5.24], [8.336, 0.507, 11.873], [3.431, 10.082, 6.488], [10.021, 4.987, 5.729], [7.791, 7.989, 5.954], [2.642, 0.963, 6.124], [6.151, 4.342, 5.12], [6.517, 0.387, 7.439], [4.661, 6.671, 12.703], [1.42, 6.211, 13.802], [3.165, 9.63, 9.562], [4.502, 1.613, 10.497], [9.66, 3.036, 7.65], [7.052, 5.467, 9.751], [9.029, 7.041, 8.401], [10.364, 6.546, 5.87], [6.956, 3.012, 5.664], [6.589, 1.735, 8.324], [8.534, 3.008, 5.267], [9.867, 3.431, 6.075], [9.354, 2.721, 11.77], [5.765, 8.245, 10.593], [7.341, 9.453, 5.401], [6.169, 7.254, 23.725], [8.561, 9.003, 21.718], [3.361, 0.254, 23.673], [8.341, 5.298, 19.676], [5.84, 2.004, 21.914], [9.978, 0.25, 22.203], [6.168, 0.254, 23.726], [3.312, 9.005, 21.716], [1.554, 5.738, 15.684], [0.514, 3.986, 16.037], [1.76, 8.93, 17.64], [3.294, 1.968, 19.539], [5.911, 3.442, 18.307], [7.312, 9.003, 23.303], [4.532, 7.349, 20.037], [8.501, 2.086, 19.578], [4.727, 7.254, 22.199], [4.55, 3.797, 20.023], [3.09, 9.155, 19.588], [6.642, 7.125, 16.56], [5.342, 5.837, 13.894], [5.84, 5.503, 21.913], [3.311, 2.005, 21.716], [0.919, 0.251, 23.729], [3.311, 5.507, 21.716], [4.364, 0.201, 20.118], [8.609, 3.755, 23.677], [8.461, 6.174, 16.547], [2.064, 5.501, 23.304], [6.168, 3.755, 23.727], [0.589, 9.002, 21.916], [3.416, 7.628, 12.998], [7.314, 5.503, 23.304], [2.064, 2.002, 23.303], [7.138, 1.853, 18.171], [7.313, 2.003, 23.304], [0.919, 3.752, 23.731], [3.36, 3.754, 23.672], [4.757, 5.624, 18.049], [7.289, 7.04, 19.646], [8.561, 2.005, 21.719], [5.795, 7.573, 18.45], [9.562, 8.717, 17.96], [3.361, 7.254, 23.675], [9.976, 7.252, 22.204], [4.728, 3.755, 22.199], [9.306, 0.215, 19.968], [1.913, 0.372, 19.392], [5.256, 9.476, 15.292], [3.231, 5.51, 19.489], [0.589, 5.502, 21.917], [9.748, 5.61, 18.195], [6.869, 9.274, 18.477], [9.818, 7.289, 20.092], [0.588, 2.002, 21.918], [8.454, 8.859, 19.604], [4.245, 8.873, 17.832], [5.665, 3.742, 16.081], [0.92, 7.252, 23.728], [2.065, 9.0, 23.302], [9.977, 3.751, 22.204], [3.663, 1.426, 14.847], [8.61, 7.254, 23.678], [8.61, 0.252, 23.676], [1.902, 5.702, 17.817], [0.529, 7.293, 18.364], [4.728, 0.255, 22.2], [10.127, 9.872, 13.933], [5.839, 9.005, 21.913], [9.75, 3.762, 20.069], [8.561, 5.506, 21.718], [2.115, 3.706, 19.48], [4.995, 5.761, 15.913], [10.802, 0.271, 15.629], [0.404, 0.298, 17.729], [1.896, 1.814, 17.185], [2.049, 7.326, 19.738], [2.984, 4.159, 15.235], [6.895, 10.407, 16.144], [5.211, 2.681, 14.451], [8.461, 6.426, 12.966], [9.564, 7.944, 13.353], [8.374, 5.478, 14.726], [3.304, 9.116, 15.985], [3.295, 7.073, 15.814], [0.534, 3.849, 18.19], [6.697, 9.538, 10.393], [1.762, 2.46, 15.238], [4.444, 2.142, 18.004], [7.179, 3.698, 19.955], [9.863, 2.139, 18.06], [10.483, 6.872, 16.243], [7.471, 4.875, 17.704], [8.226, 9.638, 14.904], [6.835, 1.497, 14.802]]}, "run_times": ["melt and quench of 2 cells with the learned potential PET-MAD, 64 runs (167 atoms): 2,156 to 4,934 s each on 4 vCPUs (AMD EPYC, Intel Xeon).", "r²SCAN relaxation, 125 runs (167 atoms): 555 to 2,486 s each on 16 vCPUs (AMD EPYC, Intel Xeon).", "HSE06 single point, 4 runs (167 atoms): 668 to 1,699 s each on 16 vCPUs (AMD EPYC, Intel Xeon)."]}